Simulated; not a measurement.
{"formula": "CdSe", "space_group": "P6_3mc", "property": "the elastic constants, and the bulk, shear and Young's moduli", "method": {"name": "small strains, starting from the crystal as relaxed in vdW-DF3-opt2", "program": "VASP 6.6.1", "run_in": "vdW-DF3-opt2", "as_run": ["VASP strained the relaxed crystal, in vdW-DF3-opt2."], "in_general": "The cell is strained slightly along each independent direction, its atoms are relaxed, and the elastic constants are read from the stresses, in the ground state's own method and magnetic order. The moduli are Hill's means for a dense polycrystal at 0 K. They say how a perfect crystal gives at first, and nothing of when it yields or breaks. Our DFT code, VASP or ABINIT gives the forces and stresses, and our own scripts fit the constants to them. Outside our DFT code they also relax the atoms, and they correct VASP's stress for its cutoff."}, "notes": ["VASP strained the relaxed crystal, in vdW-DF3-opt2."], "structure": {"cell": {"a": 4.334, "c": 7.088}, "sites": [["Cd", "2b", "1/3", "2/3", 0], ["Se", "2b", "1/3", "2/3", 0.3751]], "relaxed_in": "vdW-DF3-opt2", "starting_structure": "a measured one from the Crystallography Open Database"}, "values": {"bulk_modulus_in_GPa": 49, "shear_modulus_in_GPa": 13, "Young's_modulus_in_GPa": 37}, "notes_on_the_results": {"notes": ["Elastic constants in GPa (atoms relaxed under strains of about 1%, x along a and y in the plane of a and b): C₁₁ = 67.8, C₁₂ = 42.4, C₁₃ = 35.6, C₃₃ = 77.8, C₄₄ = 11.5.", "A polycrystal, by Hill's mean: bulk modulus 48.9 GPa, shear modulus 13.5 GPa, Young's modulus 37.0 GPa, Poisson's ratio 0.37."]}, "run_times": {"this_calculation": ["The learned potential PET-OMat, finite-difference Hessian to precondition DFT's relaxation, 4 runs (4 atoms): 7 s each on 4 vCPUs (AMD EPYC), summing to 28 s.", "VASP, vdW-DF3-opt2 relaxation in a fixed cell for the elastic constants, 4 runs (4 atoms, 3,179 k-points): from 2.0 min (2 steps) to 10 min (3 steps) on 16 vCPUs (AMD EPYC), summing to 26 min.", "Together these used 7.0 vCPU-hours."]}}